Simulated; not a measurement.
{"formula": "SnN2", "space_group": "Pa-3", "property": "electric field gradients and quadrupole couplings", "method": {"name": "r²SCAN", "program": "dft", "known_error": "In our tests on 74 crystals, 83 quadrupole couplings of various elements lay typically 10% from the measured ones, and within 25% four times in five, though small ones can be far off."}, "notes": ["The gradients are for atoms at rest. Vzz is the tensor's principal value of largest size. A coupling is the size of eQVzz/h, for the isotope's tabulated quadrupole moment Q (Stone, IAEA, INDC(NDS)-0833, 2021).", "Spin–orbit coupling is left out, which can move the gradients at and beside Sn. In our tests it moved some heavy elements' by next to nothing, and Bi's in Bi₂Se₃ by over half.", "The remaining notes are on the crystal's structure and ground state.", "The gap in r²SCAN is typically 20 to 30% too narrow, by our tests."], "values": {"sites": {"Sn": {"Vzz_1e21_V_per_m2": 0.54, "asymmetry": 0.0}, "N": {"Vzz_1e21_V_per_m2": 8.81, "asymmetry": 0.0, "Vzz_axis": "along ⟨111⟩ (towards a neighbouring N)", "isotope": "14N", "quadrupole_coupling_size_MHz": 4.35, "highest_NQR_line_MHz": 3.26}}}, "structure": {"cell": {"a": 5.087}, "sites": [["Sn", "4a", 0, 0, 0], ["N", "8c", 0.4159, 0.4159, 0.4159]], "relaxed_in": "r²SCAN", "starting_structure": "a calculated one from the Open Quantum Materials Database"}, "ground_state": {"method": "r²SCAN", "program": "dft", "energy_above_hull_meV_per_atom": 358, "magnetic_order": "none"}, "notes_on_the_results": {"notes": ["Among the atoms of N, Vzz lies along 4 different directions.", "By Löwdin's projections, N's p orbital along the axis of Vzz holds 1.07 electrons, and the two across it 1.52 each on average. These counts move charge from anions to cations, so they compare only between sites with like neighbours, and to about 0.03 electron. In our tests such counts followed large changes of a gradient, but not always those of about 10%."]}, "run_times": {"this_property": ["r²SCAN single point with electric field gradients (12 atoms, 432 k-points): 10 s on 4 vCPUs (AMD EPYC).", "r²SCAN single point (12 atoms, 432 k-points): 11 s on 4 vCPUs (AMD EPYC).", "Together these used 84 vCPU-seconds."]}}